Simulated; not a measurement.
{"formula": "GaNbO4", "space_group": "P2/c", "property": "shifts of the vibrations at Γ with pressure", "method": {"name": "harmonic modes at Γ, from force constants by perturbation theory in r²SCAN, in cells with 2% less and more volume, with the shape and atoms relaxed", "program": "The DFT code, with our own scripts for the modes and their slopes", "known_error": "In our tests on 14 insulators without moments, half of 62 measured slopes, all under 10 cm⁻¹ per GPa, were met within 0.4, and nine in ten within 1.1."}, "notes": ["A Grüneisen parameter is −d ln ν/d ln V, and a slope is that times the frequency over the bulk modulus, both at zero pressure and 0 K.", "In our tests, two codes' Grüneisen parameters differed by up to 0.15 for lines above 170 cm⁻¹, and mostly by up to 0.4 for those from 90 to 150, and none under 90 was compared. For a line near 90 cm⁻¹ that pressure softens fast, they were −5.9 and −4.4.", "Polar modes are taken at their transverse frequencies.", "The cell's angles change too, so the axes' changes needn't add up to the volume's.", "The remaining notes are on the crystal's structure and ground state.", "In a wide-gap oxide of Ti, V, Nb, Ta, Mo or W, the gap in r²SCAN is typically 0 to 15% below the measured edge of absorption, by our tests."], "values": {"highest_mode_slope_cm-1_per_GPa": 4.3, "highest_mode_gruneisen_parameter": 1.1, "least_gruneisen_parameter_of_modes_from_50_cm-1": -1.84, "modes": [{"frequency_cm-1": 138, "symmetry": "Bg", "allowed_in": "Raman", "gruneisen_parameter": 2.3, "slope_cm-1_per_GPa": 1.5, "kinetic_energy_and_motion": "Nb 66%, Ga 29%"}, {"frequency_cm-1": 146, "symmetry": "Ag", "allowed_in": "Raman", "gruneisen_parameter": 0.8, "slope_cm-1_per_GPa": 0.6, "kinetic_energy_and_motion": "Ga 53%, Nb 39%"}, {"frequency_cm-1": 180, "symmetry": "Bg", "allowed_in": "Raman", "gruneisen_parameter": 2.15, "slope_cm-1_per_GPa": 1.8, "kinetic_energy_and_motion": "Ga 68%, Nb 29%"}, {"frequency_cm-1": 212, "symmetry": "Bu", "allowed_in": "infrared", "gruneisen_parameter": -0.19, "slope_cm-1_per_GPa": -0.2, "kinetic_energy_and_motion": "O 57%, Nb 30%"}, {"frequency_cm-1": 216, "symmetry": "Bu", "allowed_in": "infrared", "gruneisen_parameter": 1.27, "slope_cm-1_per_GPa": 1.3, "kinetic_energy_and_motion": "O 46%, Ga 37%, Nb 17%"}, {"frequency_cm-1": 224, "symmetry": "Bg", "allowed_in": "Raman", "gruneisen_parameter": -0.16, "slope_cm-1_per_GPa": -0.2, "kinetic_energy_and_motion": "O 86%"}, {"frequency_cm-1": 227, "symmetry": "Bg", "allowed_in": "Raman", "gruneisen_parameter": 0.72, "slope_cm-1_per_GPa": 0.8, "kinetic_energy_and_motion": "Ga 60%, Nb 33%"}, {"frequency_cm-1": 227, "symmetry": "Bu", "allowed_in": "infrared", "gruneisen_parameter": -1.84, "slope_cm-1_per_GPa": -2.0, "kinetic_energy_and_motion": "O 80%"}, {"frequency_cm-1": 238, "symmetry": "Au", "allowed_in": "infrared", "gruneisen_parameter": 1.53, "slope_cm-1_per_GPa": 1.7, "kinetic_energy_and_motion": "Ga 62%, Nb 29%"}, {"frequency_cm-1": 250, "symmetry": "Bu", "allowed_in": "infrared", "gruneisen_parameter": 2.64, "slope_cm-1_per_GPa": 3.1, "kinetic_energy_and_motion": "Ga 51%, O 41%"}, {"frequency_cm-1": 268, "symmetry": "Ag", "allowed_in": "Raman", "gruneisen_parameter": 1.94, "slope_cm-1_per_GPa": 2.5, "kinetic_energy_and_motion": "Ga 43%, Nb 39%, O 18%"}, {"frequency_cm-1": 283, "symmetry": "Au", "allowed_in": "infrared", "gruneisen_parameter": 0.82, "slope_cm-1_per_GPa": 1.1, "kinetic_energy_and_motion": "O 77%, Nb 18%"}, {"frequency_cm-1": 318, "symmetry": "Ag", "allowed_in": "Raman", "gruneisen_parameter": 0.44, "slope_cm-1_per_GPa": 0.7, "kinetic_energy_and_motion": "O 89%"}, {"frequency_cm-1": 343, "symmetry": "Bg", "allowed_in": "Raman", "gruneisen_parameter": 0.85, "slope_cm-1_per_GPa": 1.4, "kinetic_energy_and_motion": "O 96%"}, {"frequency_cm-1": 357, "symmetry": "Au", "allowed_in": "infrared", "gruneisen_parameter": 0.22, "slope_cm-1_per_GPa": 0.4, "kinetic_energy_and_motion": "O 95%"}, {"frequency_cm-1": 358, "symmetry": "Bu", "allowed_in": "infrared", "gruneisen_parameter": 2.07, "slope_cm-1_per_GPa": 3.5, "kinetic_energy_and_motion": "O 59%, Ga 29%; stretches Ga–O"}, {"frequency_cm-1": 367, "symmetry": "Bg", "allowed_in": "Raman", "gruneisen_parameter": 1.31, "slope_cm-1_per_GPa": 2.3, "kinetic_energy_and_motion": "Nb 45%, O 31%, Ga 24%"}, {"frequency_cm-1": 371, "symmetry": "Ag", "allowed_in": "Raman", "gruneisen_parameter": 1.26, "slope_cm-1_per_GPa": 2.2, "kinetic_energy_and_motion": "O 99%; stretches Ga–O"}, {"frequency_cm-1": 407, "symmetry": "Bg", "allowed_in": "Raman", "gruneisen_parameter": 2.05, "slope_cm-1_per_GPa": 4.0, "kinetic_energy_and_motion": "O 91%; stretches Ga–O"}, {"frequency_cm-1": 437, "symmetry": "Ag", "allowed_in": "Raman", "gruneisen_parameter": 0.38, "slope_cm-1_per_GPa": 0.8, "kinetic_energy_and_motion": "O 97%"}, {"frequency_cm-1": 463, "symmetry": "Au", "allowed_in": "infrared", "gruneisen_parameter": 1.12, "slope_cm-1_per_GPa": 2.5, "kinetic_energy_and_motion": "O 97%"}, {"frequency_cm-1": 475, "symmetry": "Bg", "allowed_in": "Raman", "gruneisen_parameter": 1.72, "slope_cm-1_per_GPa": 3.9, "kinetic_energy_and_motion": "O 93%; stretches Nb–O"}, {"frequency_cm-1": 482, "symmetry": "Bu", "allowed_in": "infrared", "gruneisen_parameter": 1.63, "slope_cm-1_per_GPa": 3.7, "kinetic_energy_and_motion": "O 87%; stretches Nb–O"}, {"frequency_cm-1": 503, "symmetry": "Ag", "allowed_in": "Raman", "gruneisen_parameter": 1.7, "slope_cm-1_per_GPa": 4.1, "kinetic_energy_and_motion": "O 98%; stretches Nb–O"}, {"frequency_cm-1": 507, "symmetry": "Bu", "allowed_in": "infrared", "gruneisen_parameter": 2.09, "slope_cm-1_per_GPa": 5.0, "kinetic_energy_and_motion": "O 96%; stretches Ga–O and Nb–O"}, {"frequency_cm-1": 530, "symmetry": "Au", "allowed_in": "infrared", "gruneisen_parameter": 2.01, "slope_cm-1_per_GPa": 5.0, "kinetic_energy_and_motion": "O 95%; stretches Nb–O and Ga–O"}, {"frequency_cm-1": 586, "symmetry": "Bu", "allowed_in": "infrared", "gruneisen_parameter": 1.57, "slope_cm-1_per_GPa": 4.4, "kinetic_energy_and_motion": "O 77%, Nb 21%; stretches Nb–O"}, {"frequency_cm-1": 607, "symmetry": "Au", "allowed_in": "infrared", "gruneisen_parameter": 1.73, "slope_cm-1_per_GPa": 5.0, "kinetic_energy_and_motion": "O 100%; stretches Ga–O and Nb–O"}, {"frequency_cm-1": 622, "symmetry": "Bg", "allowed_in": "Raman", "gruneisen_parameter": 1.83, "slope_cm-1_per_GPa": 5.4, "kinetic_energy_and_motion": "O 98%; stretches Ga–O and Nb–O"}, {"frequency_cm-1": 653, "symmetry": "Ag", "allowed_in": "Raman", "gruneisen_parameter": 1.4, "slope_cm-1_per_GPa": 4.3, "kinetic_energy_and_motion": "O 94%; stretches Nb–O"}, {"frequency_cm-1": 717, "symmetry": "Bg", "allowed_in": "Raman", "gruneisen_parameter": 1.52, "slope_cm-1_per_GPa": 5.2, "kinetic_energy_and_motion": "O 90%; stretches Nb–O"}, {"frequency_cm-1": 756, "symmetry": "Au", "allowed_in": "infrared", "gruneisen_parameter": 0.99, "slope_cm-1_per_GPa": 3.6, "kinetic_energy_and_motion": "O 100%; stretches Nb–O"}, {"frequency_cm-1": 826, "symmetry": "Ag", "allowed_in": "Raman", "gruneisen_parameter": 1.1, "slope_cm-1_per_GPa": 4.3, "kinetic_energy_and_motion": "O 97%; stretches Nb–O and Ga–O"}], "bulk_modulus_GPa": 211, "percent_change_of_axes_for_1_percent_of_volume": {"a": 0.27, "b": 0.42, "c": 0.31}}, "structure": {"cell": {"a": 4.612, "b": 5.575, "c": 4.95, "beta": 90.89}, "sites": [["Ga", "2e", 0, 0.1657, 0.25], ["Nb", "2f", 0.5, 0.6849, 0.25], ["O", "4g", 0.2287, 0.1135, 0.9224], ["O", "4g", 0.2717, 0.3862, 0.4205]], "relaxed_in": "r²SCAN", "starting_structure": "a calculated one from the Alexandria database"}, "ground_state": {"method": "r²SCAN", "program": "dft", "energy_above_hull_meV_per_atom": 0, "magnetic_order": "none"}, "notes_on_the_results": {"notes": ["A separate calculation of its harmonic spectrum, by frozen waves, found no imaginary mode at its own wavevectors."]}, "run_times": {"this_property": ["r²SCAN relaxation in a fixed cell, 7 runs (12 atoms, 300 k-points): from 7 s (1 step) to 18 s (4 steps) on 16 vCPUs, summing to 93 s.", "r²SCAN DFPT Γ-point phonons with their ground state, 3 runs (12 atoms, 72 k-points): 11 to 62 s each on 16 vCPUs, summing to 92 s.", "Together these used 49 vCPU-minutes."]}}